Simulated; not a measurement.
{"series": "SiCl2* → SiCl* + Cl* on CoSi₂(111)", "what_changes": "the layer that covers the face", "about": "These values are gathered from the members' own records, and the series may have further members that aren't given here. A pair of members is compared in the methods that have both. The methods disagree on it if two put it in opposite orders, each by more than any stated margin, and it's otherwise too close to tell if one is within that margin. Signs are counted likewise. A percentage is null where the mean size is within the margin. Agreement between methods doesn't show that they're right.", "quantities": [{"quantity": "the top above the free molecule, in eV", "methods_and_checks": ["Plane-wave PAW DFT. rev-vdW-DF2 made the structures and vibrations, from starts that learned potentials proposed, and r²SCAN+rVV10, optB88-vdW and RPBE are single points on those structures. optB88-vdW is close kin to rev-vdW-DF2, so their agreement shows little. RPBE has no dispersion, so it binds large fragments too weakly, to the slab and to each other. A star marks what is adsorbed. Energies are electronic, with no zero-point energy unless they say so. PET-MAD ran with D3 dispersion. A covered cell keeps its whole layer, and no barrier to getting through that is counted. Against 15 barriers of small molecules on Ru, Rh, Ir and NiAl, derived from measurements (three are those of functionals that match molecular beams, one of them RPBE), the mean absolute error was 0.41 eV (46% of the mean size) in rev-vdW-DF2, 0.50 (55%) in r²SCAN+rVV10, 0.35 (39%) in optB88-vdW and 0.16 (18%) in RPBE. On average rev-vdW-DF2 put the 7 from the gas 0.56 eV (77%) too low, the 5 splittings on the surface 0.29 eV (31%) too low and the 3 recombinations 0.28 eV (22%) too high. In rev-vdW-DF2, 29 differences between them of over 0.2 eV (0.87 on average) were 58% off, and 86% had the right sign. So rev-vdW-DF2 missed our pass mark (0.2 eV and 25%, with differences under 50% off and 85% right in sign). RPBE met it. Trends between faces are barely tested. No measured case had a halogen, a precursor or a large ligand, or was on Mo or a silicide. That check is of clean faces. Among spectators only two values were checked, water's binding among O on Ru and CO's barrier to burning among O on Rh (with 0.44 of a layer, against the measured 0.5), and the mean absolute error was 0.18 eV (20% of the mean size) in rev-vdW-DF2, 0.33 (37%) in r²SCAN+rVV10, 0.18 (21%) in optB88-vdW and 0.27 (30%) in RPBE. These are too few for a pass."], "members": [{"member": "none", "rev-vdW-DF2": -1.54, "r²SCAN+rVV10": -1.95, "optB88-vdW": -1.46, "RPBE": -0.83}, {"member": "O*, 12 in the cell, or 10.8 a nm²", "note": "On the lowest proposed path DFT couldn't converge this step's saddle, so the barrier is only an estimate, which may be too high or too low. Its own record lists doubts.", "r²SCAN+rVV10": -2.15, "optB88-vdW": -1.43, "RPBE": -0.33}, {"member": "Si*, 18 in the cell, or 16.1 a nm²", "rev-vdW-DF2": -1.17, "r²SCAN+rVV10": -1.56, "optB88-vdW": -1.13, "RPBE": -0.51}]}]}